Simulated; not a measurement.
{"formula": "C12H20Ge2O2", "space_group": "P2_1/c", "property": "spin–orbit splittings at the band edges", "method": {"name": "r²SCAN with spin–orbit coupling", "program": "dft", "known_error": "In our tests on 11 semiconductors with no atom heavier than tellurium, r²SCAN's split-off energies were typically 5% under the measured ones (in Carrier and Wei, arXiv:cond-mat/0403409), while its gaps are usually too narrow, and its spin splittings have had only one test against measurement (Sakano et al., arXiv:1205.3005)."}, "notes": ["The bands, and so the gap, were made self-consistent with spin–orbit coupling, with no atom moved.", "The crystal has an inversion, which with time reversal keeps every level twofold, so no band's spins are split.", "Coordinates of k are in the reciprocal axes of the conventional cell."], "caution": "The crystal's structure or ground state is in some doubt; see the notes after the results.", "values": {"r²SCAN_gap_without_the_coupling_eV": 1.45, "r²SCAN_gap_with_the_coupling_eV": 1.45, "valence_top_at": "zone-boundary point k = (0.5, 0, 0)", "conduction_bottom_at": "Γ", "valence_spin_splitting_meV": 0, "valence_spin_splitting_coefficient_α_eV_Å": 0, "conduction_spin_splitting_meV": 0, "conduction_spin_splitting_coefficient_α_eV_Å": 0}, "structure": {"cell": {"a": 6.681, "b": 10.928, "c": 11.616, "beta": 121.83}, "sites": [["Ge", "4e", 0.1787, 0.2185, 0.2466], ["H", "4e", -0.0187, 0.7271, 0.605], ["H", "4e", 0.032, 0.0955, 0.5914], ["H", "4e", 0.1066, 0.6347, 0.1912], ["H", "4e", 0.2136, 0.7247, 0.7773], ["H", "4e", 0.2776, 0.5647, 0.4276], ["H", "4e", 0.2877, 0.0586, 0.7504], ["H", "4e", 0.3151, 0.1409, 0.6278], ["H", "4e", 0.479, 0.0726, 0.4246], ["H", "4e", 0.38, 0.6823, 0.1214], ["H", "4e", 0.521, 0.2242, 0.4887], ["C", "4e", 0.0659, 0.0925, 0.105], ["C", "4e", 0.0554, 0.7267, 0.2022], ["C", "4e", 0.1489, 0.5408, 0.4542], ["C", "4e", 0.2056, 0.1277, 0.6708], ["C", "4e", 0.2253, 0.0545, 0.0591], ["C", "4e", 0.4826, 0.1689, 0.4012], ["O", "4e", 0.4183, 0.1043, 0.106]], "relaxed_in": "r²SCAN+rVV10", "starting_structure": "a measured one from the Crystallography Open Database"}, "ground_state": {"method": "r²SCAN+rVV10", "program": "dft", "energy_above_hull_meV_per_atom": 193, "magnetic_order": "none"}, "notes_on_the_results": {"notes": ["Without the coupling, neither edge is a threefold level that lies clear of the other bands, so no split-off energy is given.", "The remaining notes are on the crystal's structure and ground state.", "In our tests on crystals of molecules, so narrow a gap in r²SCAN+rVV10 was typically 25 to 40% narrower than HSE06's, which may itself be too narrow."]}, "run_times": {"this_property": ["r²SCAN single point, 2 runs (72 atoms): 9 s (16 k-points) and 13 s (60 k-points) on 16 vCPUs.", "r²SCAN single point with band energies, 2 runs (72 atoms, 16 k-points): 13 s (bands at 10 k-points) and 19 s (bands at 51 k-points) on 16 vCPUs.", "r²SCAN+SOC single point with band energies (72 atoms, 16 k-points, with a search for the band edges over many further k-points): 28 s on 16 vCPUs (AMD EPYC).", "Together these used 22 vCPU-minutes."]}}